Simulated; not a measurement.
{"formula": "CaV2O5", "space_group": "Pmmn", "property": "refractive index and optical absorption", "method": {"name": "r²SCAN+U by independent particles, moved to HSE06's gap, without excitons, local fields, phonons or spin–orbit coupling", "program": "dft", "known_error": "We have no test on magnets, and in our tests on 54 other crystals with direct gaps over 1.2 eV, it missed the refractive index measured below the gap by 3% on average."}, "notes": ["In a magnet one shift for all transitions is crude, and those within an ion's own shell, which colour many such crystals, are missing.", "The onsets share the error of HSE06's gap. In our tests on seven magnetic oxides of Ti or V, HSE06's gap was 0.9 to 2.2 eV wider than the measured one.", "Coordinates of k are in the reciprocal axes of the conventional cell.", "The remaining notes are on the crystal's structure and ground state.", "r²SCAN+U can choose the wrong magnetic order, or give one to a crystal that really has none.", "A U can give moments to a compound with one d electron that really has none, as it does the metal SrVO₃, and VO₂, whose ions really pair."], "structure": {"origin_choice": 2, "cell": {"a": 3.57, "b": 11.334, "c": 4.94}, "sites": [["Ca", "2a", 0.25, 0.25, 0.1527], ["V", "4e", 0.25, 0.5966, 0.3876], ["O", "2b", 0.25, 0.75, 0.546], ["O", "4e", 0.25, 0.0745, 0.4645], ["O", "4e", 0.25, 0.624, 0.0597]], "relaxed_in": "r²SCAN+U (U = 1 eV on V)", "starting_structure": "a calculated one from the Materials Project"}, "values": {"refractive_index_at_long_wavelengths": 1.99, "electronic_permittivity": 3.96, "refractive_index_at_589_nm": 2.04, "refractive_index_at_589_nm_by_polarisation": {"along a": 1.96, "along b": 2.03, "along c": 2.13}, "birefringence_at_long_wavelengths": 0.169, "birefringence_at_589_nm": 0.17, "abbe_number": 26, "onset_of_direct_absorption_at_1_per_μm_eV": 3.36, "onset_above_band_gap_eV": 0.03, "onset_of_direct_absorption_at_10_per_μm_eV": 3.77, "direct_absorption_at_589_nm_per_μm": 0, "efficiency_of_an_ideal_solar_cell_0.5_μm_thick_by_direct_absorption_percent": 1.8}, "ground_state": {"method": "r²SCAN+U", "program": "dft", "energy_above_hull_meV_per_atom": 0, "magnetic_order": "antiferromagnetic"}, "notes_on_the_results": {"notes": ["Every transition is moved up by 1.64 eV, which makes the least direct gap 3.34 eV, as in HSE06. The band gap in HSE06 is 3.32 eV, and without phonons nothing is absorbed between the two.", "The transition across r²SCAN+U's least direct gap, at a point near k = (0.46, 0.48, 0.5), is weak: its Kane energy 2|p|²/m is 0.01 eV, as a mean over polarisations (0.01 along a, 0.00 along b and 0.04 along c). That is summed over the 2 transitions within about 0.03 eV of the lowest. No transition at that point up to 3.0 eV higher has a mean Kane energy of 1 eV.", "Some polarisation reaches 1 per μm at 3.34 eV, and at 3.74 eV all of them do, a spread of 0.39 eV. By axis, it is first reached at 3.36 eV along a, 3.72 eV along b and 3.34 eV along c.", "Up to 10 eV, the mean ε₂, smoothed, has peaks of 0.95 at 3.8 eV, 1.1 at 5.0 eV and 6.4 at 9.0 eV."]}, "run_times": {"this_property": ["HSE06 single point with band energies (16 atoms, 36 k-points, bands at 5 k-points, spin-polarised): 4.2 min on 16 vCPUs (AMD EPYC).", "r²SCAN+U single point with independent-particle optics, 2 runs (16 atoms, 216 k-points, spin-polarised): 32 s (1 k-point for the optics, 53 empty bands) and 9.8 min (75 empty bands) on 16 vCPUs.", "Together these used 3.9 vCPU-hours."]}}